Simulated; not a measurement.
{"formula": "TlAlCl4", "space_group": "Pnma", "property": "phonon spectrum", "method": {"name": "harmonic phonons by finite displacements in r²SCAN+rVV10", "program": "Our DFT code for the forces and phonopy 4.13 for the interpolation, with our own scripts for the force constants and sums", "known_error": "In our tests of r²SCAN, 11 of 136 crystals with a measured structure had an imaginary mode, and in 7 crystals whose lowest mode was at 20i to 73i cm⁻¹, VASP's lay within 9 cm⁻¹ of it."}, "notes": ["The force constants are from frozen waves at 8 distinct wavevectors, on a superlattice that is at least 13 Å across.", "The LO–TO splitting is from Born charges and ε∞ found by perturbation theory in our DFT code with r²SCAN.", "The optical frequencies at Γ are without the shift of the longitudinal modes.", "The zone's boundary is listed only where a wave doubles the cell.", "The dispersion's lines are in the reciprocal axes of the conventional cell, and run from Γ up to the wave that doubles the primitive cell. A point with * is interpolated, which is least sure for the lowest branches, and can make a real mode imaginary. At ζ = 0 the longitudinal modes have their shift for that direction.", "A negative frequency is an imaginary one.", "Wavevectors q are in the reciprocal axes of the conventional cell.", "The vibrations are calculated without spin–orbit coupling, which can shift them with such heavy atoms.", "The remaining notes are on the crystal's structure and ground state.", "Without spin–orbit coupling, the gap in r²SCAN+rVV10 of a halide of Tl or Pb is typically about 10% too narrow.", "With spin–orbit coupling a gap in r²SCAN+rVV10 is usually too narrow, so it needn't be nearer the real one than the gap without."], "caution": "Some of these results are doubtful; see the notes after them.", "values": {"has_imaginary_modes": true, "most_imaginary_frequency_cm-1": -21, "most_imaginary_at": "Γ", "highest_frequency_cm-1": 530, "optical_frequencies_at_gamma_cm-1": [-21, -15, -13, -9, 16, 18, 27, 27, 32, 38, 39, 41, 44, 48, 48, 52, 56, 57, 58, 58, 59, 61, 61, 66, 70, 71, 75, 76, 78, 79, 88, 89, 100, 123, 126, 126, 128, 130, 132, 132, 136, 162, 167, 175, 175, 176, 178, 179, 182, 184, 185, 190, 196, 352, 353, 358, 358, 478, 479, 484, 486, 487, 489, 496, 499, 500, 507, 510, 521], "highest_longitudinal_frequency_at_gamma_cm-1": 530, "frequencies_at_zone_boundary_cm-1": {"q = (1/2, 0, 1/2)": [-18, -18, -7, -7, 22, 22, 23, 23, 30, 30, 34, 34, 40, 40, 40, 40, 41, 41, 51, 51, 56, 56, 61, 61, 64, 64, 66, 66, 70, 70, 78, 78, 88, 88, 96, 96, 120, 120, 129, 129, 130, 130, 132, 132, 171, 171, 171, 171, 179, 179, 180, 180, 190, 190, 191, 191, 355, 355, 356, 356, 479, 479, 486, 486, 494, 494, 494, 494, 503, 503, 524, 524], "q = (1/2, 0, 0)": [-17, -17, 7, 7, 15, 15, 17, 17, 19, 19, 36, 36, 39, 39, 42, 42, 45, 45, 50, 50, 56, 56, 60, 60, 60, 60, 71, 71, 74, 74, 76, 76, 88, 88, 98, 98, 126, 126, 127, 127, 128, 128, 134, 134, 164, 164, 176, 176, 177, 177, 181, 181, 188, 188, 194, 194, 352, 352, 358, 358, 478, 478, 487, 487, 488, 488, 499, 499, 504, 504, 527, 527], "q = (0, 0, 1/2)": [-15, -15, -12, -12, 14, 14, 24, 24, 28, 28, 29, 29, 38, 38, 42, 42, 50, 50, 54, 54, 55, 55, 62, 62, 65, 65, 66, 66, 72, 72, 77, 77, 78, 78, 100, 100, 119, 119, 128, 128, 133, 133, 134, 134, 171, 171, 172, 172, 178, 178, 182, 182, 184, 184, 193, 193, 354, 354, 357, 357, 479, 479, 486, 486, 491, 491, 499, 499, 511, 511, 517, 517], "q = (0, 1/2, 1/2)": [-6, -6, -6, -6, 20, 20, 24, 24, 30, 30, 37, 37, 37, 37, 40, 40, 52, 52, 52, 52, 60, 60, 60, 60, 72, 72, 78, 78, 83, 83, 84, 84, 92, 92, 93, 93, 121, 121, 123, 123, 126, 126, 142, 142, 170, 170, 173, 173, 175, 175, 181, 181, 186, 186, 187, 187, 352, 352, 353, 353, 484, 484, 485, 485, 486, 486, 504, 504, 507, 507, 518, 518], "q = (0, 1/2, 0)": [-5, -5, 9, 9, 20, 20, 24, 24, 29, 29, 34, 34, 38, 38, 43, 43, 50, 50, 55, 55, 56, 56, 58, 58, 66, 66, 79, 79, 83, 83, 87, 87, 90, 90, 96, 96, 120, 120, 125, 125, 127, 127, 143, 143, 170, 170, 173, 173, 176, 176, 179, 179, 186, 186, 188, 188, 352, 352, 353, 353, 483, 483, 485, 485, 496, 496, 497, 497, 511, 511, 514, 514], "q = (1/2, 1/2, 0)": [10, 10, 10, 10, 23, 23, 23, 23, 32, 32, 32, 32, 36, 36, 36, 36, 52, 52, 52, 52, 59, 59, 59, 59, 72, 72, 72, 72, 86, 86, 86, 86, 93, 93, 93, 93, 122, 122, 122, 122, 136, 136, 136, 136, 170, 170, 170, 170, 178, 178, 178, 178, 187, 187, 187, 187, 353, 353, 353, 353, 486, 486, 486, 486, 493, 493, 493, 493, 513, 513, 513, 513], "q = (1/2, 1/2, 1/2)": [14, 14, 14, 14, 22, 22, 22, 22, 31, 31, 31, 31, 42, 42, 42, 42, 46, 46, 46, 46, 60, 60, 60, 60, 74, 74, 74, 74, 85, 85, 85, 85, 92, 92, 92, 92, 122, 122, 122, 122, 135, 135, 135, 135, 171, 171, 171, 171, 178, 178, 178, 178, 187, 187, 187, 187, 353, 353, 353, 353, 483, 483, 483, 483, 496, 496, 496, 496, 512, 512, 512, 512]}, "dispersion_cm-1": {"(ζ, 0, 0)": {"ζ = 0": [-21, -15, -13, -9, 0, 0, 0, 18, 18, 27, 27, 32, 38, 41, 43, 44, 48, 48, 52, 56, 57, 58, 58, 59, 61, 61, 69, 71, 75, 76, 78, 79, 88, 89, 90, 100, 123, 126, 126, 128, 130, 132, 132, 136, 162, 167, 175, 175, 176, 179, 179, 182, 184, 190, 195, 196, 352, 353, 358, 358, 478, 479, 484, 486, 487, 489, 496, 499, 507, 510, 521, 530], "ζ = 1/4*": [-19, -16, -9, -4, 8, 9, 16, 18, 21, 22, 31, 33, 34, 42, 43, 45, 46, 49, 50, 56, 56, 56, 58, 58, 61, 64, 65, 72, 76, 76, 76, 77, 87, 88, 94, 100, 124, 126, 127, 127, 130, 130, 133, 135, 162, 166, 176, 176, 177, 178, 180, 183, 184, 190, 195, 195, 352, 353, 358, 358, 478, 479, 485, 487, 488, 488, 496, 501, 504, 507, 524, 529], "ζ = 1/2": [-17, -17, 7, 7, 15, 15, 17, 17, 19, 19, 36, 36, 39, 39, 42, 42, 45, 45, 50, 50, 56, 56, 60, 60, 60, 60, 71, 71, 74, 74, 76, 76, 88, 88, 98, 98, 126, 126, 127, 127, 128, 128, 134, 134, 164, 164, 176, 176, 177, 177, 181, 181, 188, 188, 194, 194, 352, 352, 358, 358, 478, 478, 487, 487, 488, 488, 499, 499, 504, 504, 527, 527]}, "(0, ζ, 0)": {"ζ = 0": [-15, -13, -9, 0, 0, 0, 12, 16, 18, 27, 27, 32, 38, 39, 41, 44, 48, 48, 52, 57, 58, 58, 59, 61, 61, 66, 70, 71, 74, 75, 76, 79, 80, 88, 89, 100, 123, 126, 126, 128, 130, 132, 132, 136, 162, 174, 175, 175, 176, 179, 179, 182, 184, 185, 190, 196, 352, 353, 358, 358, 479, 484, 486, 487, 489, 496, 499, 500, 507, 510, 517, 521], "ζ = 1/12*": [-15, -10, -9, 5, 6, 9, 11, 16, 21, 26, 27, 32, 38, 39, 42, 44, 47, 48, 52, 57, 58, 59, 61, 61, 62, 66, 70, 71, 71, 76, 77, 80, 80, 89, 89, 99, 122, 126, 127, 128, 130, 132, 133, 136, 162, 174, 175, 175, 176, 178, 179, 182, 183, 185, 190, 195, 352, 353, 358, 358, 479, 484, 486, 487, 489, 496, 499, 500, 507, 509, 517, 521], "ζ = 1/4*": [-13, -9, 5, 9, 13, 14, 24, 24, 27, 28, 31, 31, 35, 39, 44, 44, 49, 49, 50, 57, 59, 60, 61, 64, 65, 67, 69, 74, 79, 79, 81, 83, 86, 87, 91, 93, 120, 123, 125, 128, 130, 133, 136, 138, 168, 173, 173, 173, 178, 178, 179, 179, 183, 186, 189, 192, 351, 352, 356, 356, 481, 483, 486, 486, 491, 497, 499, 501, 505, 509, 516, 519], "ζ = 1/2": [-5, -5, 9, 9, 20, 20, 24, 24, 29, 29, 34, 34, 38, 38, 43, 43, 50, 50, 55, 55, 56, 56, 58, 58, 66, 66, 79, 79, 83, 83, 87, 87, 90, 90, 96, 96, 120, 120, 125, 125, 127, 127, 143, 143, 170, 170, 173, 173, 176, 176, 179, 179, 186, 186, 188, 188, 352, 352, 353, 353, 483, 483, 485, 485, 496, 496, 497, 497, 511, 511, 514, 514]}, "(0, 0, ζ)": {"ζ = 0": [-21, -15, -13, -9, 0, 0, 0, 16, 18, 27, 32, 37, 38, 39, 41, 44, 48, 48, 52, 56, 57, 58, 59, 61, 61, 66, 70, 70, 71, 75, 76, 78, 79, 88, 89, 100, 125, 126, 126, 128, 130, 132, 132, 136, 162, 167, 175, 176, 179, 179, 180, 182, 184, 185, 190, 196, 352, 353, 358, 358, 478, 479, 484, 486, 489, 496, 499, 500, 507, 510, 515, 524], "ζ = 1/4*": [-19, -12, -12, -11, 8, 15, 19, 19, 21, 28, 32, 33, 34, 39, 44, 44, 48, 50, 52, 54, 56, 59, 60, 61, 65, 66, 67, 67, 70, 74, 76, 77, 80, 83, 92, 102, 121, 123, 126, 130, 131, 131, 133, 135, 165, 169, 174, 176, 176, 179, 181, 183, 183, 184, 191, 195, 352, 354, 357, 358, 478, 479, 485, 488, 488, 494, 499, 500, 507, 512, 514, 522], "ζ = 1/2": [-15, -15, -12, -12, 14, 14, 24, 24, 28, 28, 29, 29, 38, 38, 42, 42, 50, 50, 54, 54, 55, 55, 62, 62, 65, 65, 66, 66, 72, 72, 77, 77, 78, 78, 100, 100, 119, 119, 128, 128, 133, 133, 134, 134, 171, 171, 172, 172, 178, 178, 182, 182, 184, 184, 193, 193, 354, 354, 357, 357, 479, 479, 486, 486, 491, 491, 499, 499, 511, 511, 517, 517]}}, "density_of_states": {"bin_width_cm-1": 40, "percent_of_modes": [17, 22, 9, 10, 17, 0, 0, 0, 6, 0, 0, 1, 15, 1], "percent_imaginary": 2.5}, "mean_frequency_cm-1": null, "zero_point_energy_meV_per_atom": null, "vibrational_entropy_J_per_K_mol_atoms": null, "isochoric_heat_capacity_J_per_K_mol_atoms": null}, "structure": {"cell": {"a": 10.573, "b": 6.932, "c": 9.211}, "sites": [["Tl", "4c", 0.1912, 0.25, 0.2069], ["Al", "4c", 0.0665, 0.25, 0.6878], ["Cl", "4c", 0.2368, 0.25, 0.5617], ["Cl", "4c", 0.3998, 0.25, 0.9435], ["Cl", "8d", 0.0689, 0.0009, 0.826]], "relaxed_in": "r²SCAN+rVV10", "starting_structure": "a calculated one from the Materials Project"}, "ground_state": {"method": "r²SCAN+rVV10", "program": "our DFT code", "energy_above_hull_meV_per_atom": 0, "magnetic_order": "none"}, "notes_on_the_results": {"notes": ["There are imaginary modes at 6 of the 8 wavevectors that were calculated. The lowest calculated mode is 21i cm⁻¹ at Γ. It has 75% of its kinetic energy on Cl and 22% on Tl. Cl moves furthest. So the crystal would probably distort at 0 K, unless zero-point motion prevents it. Heat can make such a structure stable, which harmonic phonons can't show.", "The sums over the modes don't count as values, since they need every mode to be real. With every imaginary mode, which is 2.5% of all, taken as a real one of the same size, the sums over the zone give a mean frequency of 172 cm⁻¹, a zero-point energy of 31.9 meV per atom, and at 298 K an entropy of 44.0 and a heat capacity of 22.7 J/(K·mol of atoms). The lowest gap in the spectrum runs from 102 to 119 cm⁻¹."]}, "run_times": {"this_property": ["Our DFT code, r²SCAN+rVV10 single point (24 atoms, 16 k-points): 26 s on 4 vCPUs (AMD EPYC).", "Our DFT code, r²SCAN+rVV10 single point, 93 runs: from 7 s (24 atoms, 16 k-points) to 21 s (48 atoms, 2×2×2 k-mesh) on 16 vCPUs (AMD EPYC), summing to 22 min.", "Our DFT code, r²SCAN DFPT permittivity and Born charges with their ground state (24 atoms, 16 k-points, further k-points of its own for the field's response): 32 s on 16 vCPUs (AMD EPYC).", "phonopy, phonon spectrum and thermal properties from given force constants (24 atoms): 4 s on 4 vCPUs (AMD EPYC).", "phonopy, phonon density of states from given force constants (24 atoms): 2 s on 4 vCPUs (AMD EPYC).", "phonopy, phonon dispersion from given force constants (24 atoms): 2 s on 4 vCPUs (AMD EPYC).", "Together these used 6.1 vCPU-hours."]}}